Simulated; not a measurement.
{"formula": "Pt2RhGa", "space_group": "Fmmm", "property": "Bader charges", "method": {"name": "r²SCAN, with Bader's analysis of the density", "program": "our DFT code", "known_error": "In our tests on over 100 crystals, our DFT code's and VASP's mean charges of an element differed by 0.01 e in the median, and by about 0.3 e at most, in perchlorates, where our DFT code's match a calculation with all the electrons."}, "notes": ["Sites are numbered by element in the order of the structure's list, and are given only where an element's atoms differ by 0.05 e or more.", "A Bader charge is not an oxidation state: in a salt it's usually smaller, and in an alloy it also counts how the atoms share the space.", "Our own script averages the atoms' charges, and gives any maximum of the density on a bond between two like atoms of a non-metal or metalloid to those atoms.", "Electrons between the atoms, as in an electride, count as an atom's unless the density has a maximum there.", "The values leave out spin–orbit coupling."], "structure": {"cell": {"a": 7.436, "b": 7.748, "c": 8.111}, "sites": [["Pt", "8f", 0.25, 0.25, 0.25], ["Pt", "8h", 0, 0.1982, 0], ["Rh", "8g", 0.3088, 0, 0], ["Ga", "8i", 0, 0, 0.2473]], "relaxed_in": "r²SCAN", "starting_structure": "a calculated one from the Alexandria database"}, "values": {"mean_charges_e": {"Pt": -0.44, "Rh": -0.04, "Ga": 0.92}, "charges_of_unlike_sites_e": {"Pt1": -0.47, "Pt2": -0.41}, "mean_basin_volumes_Å3": {"Pt": 17.0, "Rh": 14.4, "Ga": 10.0}}, "ground_state": {"method": "r²SCAN", "program": "our DFT code", "energy_above_hull_meV_per_atom": 4, "magnetic_order": "none"}, "run_times": {"this_property": ["Our DFT code, r²SCAN single point with Bader charges (8 atoms, 9×9×9 k-mesh): 26 s on 4 vCPUs (AMD EPYC)."]}}